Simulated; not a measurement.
{"compound": "Co(C9H21Si2)2", "formula": "C18H42CoSi4", "g_per_mol": 429.8, "ligands_with_charges_guessed_from_their_bond_lengths": {"C9H21Si2": "C[Si](C)(C)C=C[CH-][Si](C)(C)C, bound by 3 C"}, "crystal": "The start is a measured structure (at 173 K, Smith et al., 2004, doi:10.1107/S0108270104020293; COD 2014510). As it's used here, it's in P2_1/c and is made of molecules, with 4 C18H42CoSi4 in a primitive cell.", "method": "Plane-wave PAW DFT in VASP 6.6.1, at 520 eV, without spin–orbit coupling. rev-vdW-DF2 relaxed the crystal, with its cell and in its starting symmetry unless a mode at Γ proved clearly unstable, and the free molecule. r²SCAN-D4, r²SCAN+rVV10 and, in all but the dearest crystals, PBE0-D4 are single points on those structures. The compound is taken to stay this crystal and to evaporate whole: melting, other crystal forms, the loss of a ligand and decomposition weren't calculated, so a value doesn't show that it can be sublimed. Each molecule is in a cube that keeps it over 9 Å from its images, with a dipole correction. The crystal's k-mesh is 2×2×1 for its energies, in a primitive cell of 10.2×12.0×21.0 Å, and repeats over at least 10.5 Å for its relaxation. PBE0's exact exchange is cut off at 7 Å in both phases. No larger or smaller molecule was tried in the vapour. Its vibrations weren't calculated, so it has no vapour pressure, and the crystal's stability is untested.", "known_errors": ["In a check against measurements, rev-vdW-DF2 met our marks for enthalpies and temperatures, but missed our mark for changes between like compounds. They're mostly halides, carbonyls, cyclopentadienyls and β-diketonates, with no amide or alkoxide. Some vibrations, single points and gases' shapes were redone after its first scores.", "On 69 measured crystals the enthalpy's mean error was 13% in rev-vdW-DF2, 13% in r²SCAN-D4, 19% in r²SCAN+rVV10 and 11% in PBE0-D4, with biases of +8%, +3%, +17% and +3%. Part of that is the measurements', as two of one compound differ by 13% on average, in the 39 that have several. In rev-vdW-DF2 the change between 92 like pairs was off by 14 kJ/mol (81% of its mean size), with the right sign in 40 of the 53 changes of 10 kJ/mol or more.", "On 29, the kelvins at which a measured pressure is reached were off by 8%, 12%, 8% and 12%, in that order of methods, and the pressures by a mean 1.0, 1.6, 1.0 and 1.7 powers of ten. For the 16 metal-organics, hypothetical packings included, log10 of the calculated pressure over the measured one averaged +1.2, +1.9, +0.1 and +2.4, and 9 M(acac)3's entropies of sublimation were 12 to 20% too high, which r²SCAN+rVV10's high enthalpies offset.", "Hypothetical packings were off by 24% in 25 enthalpies and 15% in 6 temperatures, in rev-vdW-DF2. The worst temperature, ZrBr4's, was off by -44%.", "A second DFT program, our DFT code, repeated 44 early crystals' static energies on the same structures. It differed by a mean 1.5% in r²SCAN+rVV10, but was always lower in rev-vdW-DF2: by 4 to 7% for compounds with carbon, and by up to 18% for halides.", "In small crystals, 680 eV (six tested) or finer grids (five) moved the static energies by 0.6% at most. Another 3 Å on the least vacuum and the mesh's least repeat (eleven) moved them by up to 0.3%, or 2% in SbI3. A larger cell for the vibrations moved six crystals' entropies by up to 1.6%, and their lowest optical modes by up to 7%, but in 39 whose first cell had forces of over 0.04 eV/Å it moved the entropy by up to 6%, and in 17 of those a low mode by 10 to 58%. ", "For a random 30 early molecules of over 35 atoms, a longer search of the gas's shapes, from another seed, gained at most 0.6 kJ/mol (0.3% of the static energy). "], "spin": {"net_unpaired_electrons": "1", "about": "The lowest that was found in r²SCAN, for the molecule in its starting shape. It's held in both phases, with the crystal's molecules parallel.", "others_in_kJ_per_mol_above_it": {"3": 162, "5": 506}}, "sublimation": [{"change": "Co(C9H21Si2)2, crystal → Co(C9H21Si2)2, gas", "static_energy_kJ_per_mol": {"rev-vdW-DF2": 127.2, "r²SCAN-D4": 110.4, "r²SCAN+rVV10": 125.1, "PBE0-D4": 110.2, "range": "17.0 kJ/mol, 14% of their mean size"}, "enthalpy_at_298_K_kJ_per_mol_guessed_as_2RT_less": {"rev-vdW-DF2": 122.2, "r²SCAN-D4": 105.4, "r²SCAN+rVV10": 120.1, "PBE0-D4": 105.2, "range": "17.0 kJ/mol, 15% of their mean size"}}], "parts_of_the_first_static_energy_kJ_per_mol": {"parting_the_rigid_molecules_in_rev-vdW-DF2": 131.7, "their_relaxing_in_the_gas_in_rev-vdW-DF2": -4.5, "the_D4_term_of_r²SCAN-D4": 83.4, "the_D4_term_of_PBE0-D4": 131.9}, "in_rev-vdW-DF2": {"mean_bonds_Å": {"measured": {"Co–C": 2.048}, "relaxed_crystal": {"Co–C": 2.032}, "gas": {"Co–C": 2.035}}, "crystal": {"density_g_per_cm3": 1.124, "short_contacts_between_molecules_Å": {"H···H": 2.16, "C···H": 2.75, "Si···H": 3.34}, "space_group": "P2_1/c", "hall_symbol": "-P 2ybc", "cell_Å_and_degrees": [12.048, 10.208, 20.985, 90.0, 100.1, 90.0], "fractional_sites": "Co 0.1750 0.6359 0.4040; Si 0.2267 0.8118 0.5290; Si 0.4050 0.7098 0.3218; Si 0.9211 0.6375 0.3446; Si 0.2764 0.3131 0.3861; C 0.1054 0.8540 0.5710; C 0.2822 0.6457 0.5587; C 0.3459 0.9331 0.5497; C 0.3098 0.6548 0.2453; C 0.5307 0.5989 0.3429; C 0.4571 0.8800 0.3081; C 0.8246 0.7530 0.3789; C 0.8428 0.4969 0.2988; C 0.9899 0.7323 0.2844; C 0.2108 0.1533 0.4049; C 0.3872 0.3560 0.4582; C 0.3431 0.2884 0.3123; C 0.2378 0.8114 0.3896; C 0.0999 0.4690 0.4207; C 0.1720 0.8204 0.4395; C 0.3270 0.7193 0.3914; C 0.0208 0.5734 0.4171; C 0.1648 0.4429 0.3716; H 0.0642 0.9460 0.5521; H 0.1340 0.8659 0.6236; H 0.0412 0.7758 0.5640; H 0.3500 0.6093 0.5343; H 0.2147 0.5714 0.5531; H 0.3179 0.6527 0.6107; H 0.4091 0.9192 0.5181; H 0.3888 0.9204 0.6002; H 0.3154 0.0350 0.5438; H 0.2717 0.5582 0.2508; H 0.3575 0.6484 0.2051; H 0.2408 0.7258 0.2311; H 0.5077 0.4976 0.3530; H 0.5865 0.6359 0.3864; H 0.5801 0.5959 0.3033; H 0.4974 0.8847 0.2650; H 0.5195 0.9111 0.3503; H 0.3873 0.9514 0.3018; H 0.7607 0.7977 0.3411; H 0.8742 0.8332 0.4053; H 0.7797 0.7021 0.4131; H 0.7925 0.5300 0.2526; H 0.9030 0.4224 0.2878; H 0.7855 0.4490 0.3271; H 0.0609 0.6802 0.2690; H 0.0206 0.8284 0.3039; H 0.9267 0.7502 0.2405; H 0.1738 0.1606 0.4493; H 0.2744 0.0745 0.4125; H 0.1428 0.1226 0.3654; H 0.4340 0.4453 0.4499; H 0.4481 0.2748 0.4695; H 0.3486 0.3727 0.5015; H 0.3739 0.3809 0.2949; H 0.2827 0.2459 0.2721; H 0.4153 0.2204 0.3231; H 0.2056 0.8591 0.3429; H 0.1283 0.4236 0.4685; H 0.0951 0.8801 0.4273; H 0.3747 0.6925 0.4394; H 0.9928 0.5963 0.4630; H 0.1253 0.4636 0.3210"}, "gas": {"Co(C9H21Si2)2": {"search": "The learned potential OrbMol-v2 relaxed 40 shaken starts, with any groups turned, and no other isomer tried. DFT relaxed the shape that it has in the crystal's start, and the potential's lowest. They ended within 0.3 kJ/mol.", "ligand_atoms_at_bonding_distance": "Co has 6 C", "dipole_D_in_r²SCAN": 0.64, "structure_Å": "Co -0.399 0.001 0.004; Si -2.125 -1.476 2.169; Si 2.360 1.354 1.854; Si -2.145 1.482 -2.142; Si 2.329 -1.360 -1.885; C -3.915 -1.782 1.678; C -1.074 -2.876 1.455; C -1.940 -1.514 4.045; C 2.495 2.613 0.458; C 3.863 0.223 1.916; C 2.284 2.303 3.484; C -3.955 1.759 -1.705; C -1.897 1.539 -4.009; C -1.139 2.887 -1.378; C 2.223 -2.309 -3.514; C 2.480 -2.618 -0.491; C 3.837 -0.236 -1.971; C -0.479 0.960 1.749; C -0.505 -0.958 -1.738; C -1.693 0.247 1.549; C 0.798 0.338 1.675; C -1.715 -0.242 -1.522; C 0.773 -0.338 -1.684; H -4.583 -1.017 2.106; H -4.263 -2.766 2.031; H -4.036 -1.756 0.583; H -0.009 -2.801 1.722; H -1.146 -2.933 0.358; H -1.446 -3.833 1.859; H -0.900 -1.296 4.338; H -2.209 -2.500 4.455; H -2.585 -0.758 4.520; H 2.525 2.127 -0.529; H 3.404 3.228 0.565; H 1.631 3.298 0.467; H 3.976 -0.394 1.013; H 3.792 -0.459 2.780; H 4.787 0.812 2.037; H 3.188 2.917 3.632; H 2.200 1.614 4.340; H 1.413 2.978 3.514; H -4.301 2.747 -2.047; H -4.110 1.707 -0.615; H -4.600 0.997 -2.172; H -2.163 2.526 -4.420; H -0.846 1.335 -4.270; H -2.518 0.781 -4.513; H -0.057 2.804 -1.566; H -1.289 2.960 -0.290; H -1.475 3.840 -1.821; H 1.346 -2.977 -3.530; H 3.119 -2.929 -3.677; H 2.130 -1.619 -4.369; H 2.524 -2.132 0.495; H 3.386 -3.235 -0.610; H 1.615 -3.301 -0.487; H 3.969 0.379 -1.070; H 3.756 0.447 -2.833; H 4.755 -0.831 -2.108; H -0.515 2.061 1.707; H -0.543 -2.059 -1.695; H -2.585 0.877 1.413; H 0.857 -0.717 1.992; H -2.606 -0.870 -1.373; H 0.830 0.716 -2.006"}}}, "run_times": ["r²SCAN single point on a molecule, to choose its spin, in VASP, 3 runs (65 atoms): 142 to 186 s each on 16 vCPUs (AMD EPYC, Intel Xeon).", "rev-vdW-DF2 relaxation of a crystal and its cell in VASP (260 atoms): 5,511 s on 32 vCPUs (AMD EPYC).", "single points on a crystal, up to r²SCAN+rVV10, in VASP (260 atoms): 3,376 s on 32 vCPUs (Intel Xeon).", "single points on a crystal, up to PBE0, in VASP (260 atoms): 26,057 s on 32 vCPUs (AMD EPYC).", "rev-vdW-DF2 single point on a molecule in its crystal's shape, in VASP (65 atoms): 361 s on 16 vCPUs (AMD EPYC).", "a search of a molecule's shapes, with the learned potential OrbMol-v2 (65 atoms): 322 s on 8 vCPUs (AMD EPYC).", "rev-vdW-DF2 relaxation of a molecule in VASP, 2 runs (65 atoms): 2,737 to 2,775 s each on 16 vCPUs (AMD EPYC, Intel Xeon).", "single points on a molecule, up to r²SCAN+rVV10, in VASP (65 atoms): 2,826 s on 16 vCPUs (Intel Xeon).", "single points on a molecule, up to PBE0, in VASP (65 atoms): 4,150 s on 16 vCPUs (AMD EPYC)."]}